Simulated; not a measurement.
{"formula": "Hf2Co3Ni", "space_group": "R-3m", "property": "Bader charges", "method": {"name": "r²SCAN, with Bader's analysis of the density", "program": "our DFT code", "known_error": "In our tests on over 100 crystals, our DFT code's and VASP's mean charges of an element differed by 0.01 e in the median, and by about 0.3 e at most, in perchlorates, where our DFT code's match a calculation with all the electrons."}, "notes": ["A Bader charge is not an oxidation state: in a salt it's usually smaller, and in an alloy it also counts how the atoms share the space.", "Our own script averages the atoms' charges, and gives any maximum of the density on a bond between two like atoms of a non-metal or metalloid to those atoms.", "Electrons between the atoms, as in an electride, count as an atom's unless the density has a maximum there.", "The values leave out spin–orbit coupling.", "The remaining notes are on the crystal's structure and ground state.", "r²SCAN puts the magnetic metals Cr, Fe and Co too low in energy beside many of their compounds, so one that has been made can seem unstable, most of all where that element is among its competing phases.", "r²SCAN can give a metal moments that are too large, or that the real one lacks, and can choose the wrong order."], "values": {"mean_charges_e": {"Hf": 1.42, "Co": -0.66, "Ni": -0.87}, "mean_basin_volumes_Å3": {"Hf": 13.7, "Co": 13.5, "Ni": 14.0}}, "structure": {"cell": {"a": 4.797, "c": 12.336}, "sites": [["Hf", "6c", 0, 0, 0.3799], ["Co", "9d", 0.5, 0, 0.5], ["Ni", "3a", 0, 0, 0]], "relaxed_in": "r²SCAN", "starting_structure": "a calculated one from the Alexandria database"}, "ground_state": {"method": "r²SCAN", "program": "our DFT code", "energy_above_hull_meV_per_atom": 39, "magnetic_order": "ferromagnetic"}, "run_times": {"this_property": ["Our DFT code, r²SCAN single point with Bader charges (6 atoms, 1,296 k-points, spin-polarised): 93 s on 4 vCPUs (AMD EPYC)."]}}